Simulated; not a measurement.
{"formula": "K3B6O10Cl", "space_group": "R3m", "property": "an insulator's gap by self-consistent GW, the same whatever the starting functional", "method": {"name": "QSGW, starting from the crystal as relaxed in r²SCAN", "program": "VASP 6.6.1; our DFT code", "as_run": ["QSGW, by VASP on top of our DFT code's G₀W₀, on the structure that r²SCAN relaxed in our DFT code, without spin–orbit coupling or phonons. Starting from HSE06, the levels and orbitals are iterated in both G and the screening."], "by_quantity": ["band gap, least direct gap: QSGW"], "in_general": "Quasiparticle self-consistent GW iterates the levels and orbitals until they reproduce themselves, so it doesn't depend on the starting functional. Its screening lacks the attraction between electrons and holes and is too weak, so its gaps were 0.55 eV wider than measured ones on average over 154 crystals (Großmann and colleagues, 2025). Spin–orbit coupling and phonons, which both narrow gaps, are left out. Our DFT code calculates the first step and VASP the further cycles. Our own scripts extrapolate the first step in plane waves and k-points, add the cycles' change, corrected for their coarse mesh, and interpolate onto denser bands."}, "notes": ["QSGW, by VASP on top of our DFT code's G₀W₀, on the structure that r²SCAN relaxed in our DFT code, without spin–orbit coupling or phonons. Starting from HSE06, the levels and orbitals are iterated in both G and the screening."], "structure": {"cell": {"a": 10.073, "c": 8.86}, "sites": [["K", "9b", 0.1538, 0.8462, 0], ["B", "9b", 0.1506, 0.8494, 0.5538], ["B", "9b", 0.246, 0.754, 0.3354], ["O", "3a", 0, 0, 0.6601], ["O", "9b", 0.2228, 0.7772, 0.4925], ["O", "18c", 0.0994, 0.4319, 0.257], ["Cl", "3a", 0, 0, 0.2098]], "relaxed_in": "r²SCAN", "starting_structure": "a measured one from the Crystallography Open Database"}, "values": {"band_gap_by_QSGW_in_eV": 10.11, "least_direct_gap_by_QSGW_in_eV": 10.26}, "notes_on_the_results": {"notes": ["Band gap by QSGW: 10.11 eV, indirect, from the zone-boundary point k = (0.5, 0.5, 0) to Γ. The least direct gap is 10.26 eV, at Γ. In r²SCAN the valence-band top lies elsewhere, at Γ. Here k is in the reciprocal axes of the conventional cell.", "Between the two edge states HSE06 gives a gap of 7.58 eV, one step of GW from it gives 9.25 and QSGW gives 10.11."], "on_the_method": {"caveats": ["The numerical error is about ±0.10 eV, its largest part from the first step's extrapolations."], "uncertainty_of_the_calculation": {"band gap": "0.1 eV"}}}, "run_times": {"this_calculation": ["Our DFT code, G₀W₀@HSE06 quasiparticle energies with their ground state (20 atoms, 2×2×2 k-mesh, 645 bands, 100 eV screening cutoff): 31 s on 4 vCPUs (AMD EPYC).", "Our DFT code, G₀W₀@HSE06 quasiparticle energies with their ground state (20 atoms, 32 k-points, 645 bands, 100 eV screening cutoff): 53 s on 16 vCPUs (AMD EPYC).", "Our DFT code, G₀W₀@r²SCAN quasiparticle energies with their ground state, 3 runs (20 atoms, 4 k-points): from 6 s (645 bands, 100 eV screening cutoff) to 20 s (1,305 bands, 165 eV screening cutoff) on 4 vCPUs (AMD EPYC), summing to 38 s.", "Our DFT code, G₀W₀@r²SCAN quasiparticle energies with their ground state (20 atoms, 4 k-points, 2,527 bands, 260 eV screening cutoff): 21 s on 16 vCPUs (AMD EPYC).", "Our DFT code, r²SCAN single point with band energies (20 atoms, 54 k-points, bands at 2 k-points): 7 s on 4 vCPUs (AMD EPYC)."]}}